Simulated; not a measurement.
{"material": "amorphous TiO₂", "defect": "interstitial C", "method": "These results are calculated by density functional theory, in the hybrid HSE06 unless a key names another functional. The film is modelled by 6 periodic cells, with no surface, which were chosen from 8 for a low energy and a wide gap. First the learned potential PET-MAD-S 1.6 quenched them from the melt at about 50 K/ps, with springs to keep hot anions from pairing. r²SCAN then aged each by keeping whichever of over 100 local disturbances lowered it, and r²SCAN+rVV10 relaxed it to zero stress. Plain r²SCAN then relaxed its atoms once more. Each site is a random hollow of a cell. The film only relaxes about the defect, and isn't melted or annealed with it, so an impurity that was there during growth may be bonded otherwise. The search can move the defect by a bond or more, and to another place at each charge. Our plane-wave PAW DFT code relaxed each charge at fixed volume and spin, first in r²SCAN (500 eV) from distorted starts and from the neighbouring charges' structures, and then in HSE06 (450 eV) from the best of those, at Γ. Spin–orbit coupling and zero-point motion are left out. Charged cells have Kumagai and Oba's correction, and vertical levels that of Gake et al., both in our own code, with the film's dielectric constants from perturbation theory in r²SCAN, at Γ in one to three of its cells. A carrier that is trapped away from the defect gets a point charge of its own, even in a neutral cell. Where such a neutral has one pair and no spin, the defect's point charge is shifted by the dipole of the ions' moves. With a distant carrier the correction is rough, and can be off by more than the error stated below.", "known_error": "In our tests, mostly on vacancies, H and main-group guests in oxides and nitrides, a site's thermodynamic level in HSE06 moved by 0.05 eV in VASP at the same structures (root mean square), by 0.2 in a cell four times as large, and by 0.2 with 60% more starts, which moved a mean of six sites by 0.1. Most hardly moved, and a few by 1 eV or more. Those starts moved HSE06's vertical levels by 0.4 eV, and formation energies in both HSE06 and r²SCAN by 0.2, apart from two sites in Si₃N₄. Where we compared them, HSE06's gaps of such cells lay from about 1.5 eV under measured ones (SiO₂ and AlN) to about 1 over (Nb₂O₅), so whether a level near an edge is in a real film's gap isn't settled.", "check_against_measurements": "In HSE06, eleven vertical levels in amorphous oxides were 0.9 eV from measured absorption, photoemission and detrapping energies (root mean square), which misses our bar of 0.6, though an absorption also has the attraction that these leave out. The error in a change was 1.2 eV, against 2.1 for predicting none. HSE06's thermodynamic levels in two silicate glasses failed against redox potentials in melts: under 80% of pairs were in order, and changes were worse than predicting none. A melt compensates each charge and these cells don't, and the errors follow the defect's charge, by about 1 eV for each unit.", "definitions": "A level is the Fermi level at which two relaxed charges are equal in energy, whatever barrier lies between them. A vertical level keeps the atoms of its first charge, and has no attraction between electron and hole. Each method's edges are its own highest filled and lowest empty levels of the same cell with nothing added. They can be tail states, and they and the film's own traps can lie on the miscoordinated atoms that a fast quench leaves. U is the level at which a charge gains an electron less that at which it loses one. It is given only at sites where every carrier is on or beside the defect, and the spin on the C changes in both steps with no bond between anions made or broken, so its mean needn't be the difference of the mean levels. A carrier counts as spread if under about half of it lies in a sphere of 15 atoms' volume. So small a cell can't hold a shallow, hydrogen-like state. A state with no unpaired electron is spin-restricted. Some vertical levels' final states were also tried with two unpaired electrons, of parallel or opposed spins, and the lowest that is on or beside the defect counts. Each method has its own state of each charge, which is the lowest that it found before any correction, except that one with a spread carrier has to be 0.7 eV lower to count, and one with a carrier trapped elsewhere 0.5 eV. Charges that weren't tried can be lower, as the film itself can trap further carriers. A bond is any contact within 0.45 Å of the covalent radii's sum that no third atom bridges at over 80°. But two cations, or two anions, that have two N or O neighbours in common count as bonded only if they share a filled orbital near the gap. Formation energies have the Fermi level at the method's own valence edge, and exchange atoms with graphite. They leave out what the glass itself gained, where undoing the defect shows a gain. If the C held all the change, its formal valence would be the charge.", "charges_tried": ["+4", "+3", "+2", "+1", "0", "−1", "−2", "−3", "−4"], "sites": 6, "levels": [{"charges": "+4/+3", "above_valence_edge_in_hse06_ev": {"mean": 3.34, "standard_deviation": 0.2, "sites": 6}, "below_conduction_edge_in_hse06_ev": {"mean": 0.9, "standard_deviation": 0.19, "sites": 6}, "above_valence_edge_by_site_in_hse06_ev": [3.25, 3.25, 3.7, 3.39, 3.35, 3.1], "above_valence_edge_where_all_carriers_are_on_or_beside_the_defect_in_hse06_ev": {"mean": 3.35, "standard_deviation": 0.31, "sites": 3}, "above_valence_edge_in_r2scan_ev": {"mean": 2.75, "standard_deviation": 0.22, "sites": 6}, "notes_on_hse06": ["At 3 of the 6 sites a carrier lies mainly on the film's atoms beyond the defect's first neighbours at charge +3, in a trap that the film has anyway or that the defect made.", "At 2 of the 6 sites the spin changes on the atoms beside the C, and hardly on the C itself."]}, {"charges": "+3/+2", "above_valence_edge_in_hse06_ev": {"mean": 2.97, "standard_deviation": 0.5, "sites": 6}, "below_conduction_edge_in_hse06_ev": {"mean": 1.27, "standard_deviation": 0.52, "sites": 6}, "above_valence_edge_by_site_in_hse06_ev": [2.78, 3.14, 2.03, 3.35, 3.35, 3.15], "above_valence_edge_where_all_carriers_are_on_or_beside_the_defect_in_hse06_ev": {"mean": 2.41, "standard_deviation": 0.53, "sites": 2}, "above_valence_edge_in_r2scan_ev": {"mean": 2.09, "standard_deviation": 0.75, "sites": 6}, "notes_on_hse06": ["At 2 of the 6 sites a carrier lies mainly on the film's atoms beyond the defect's first neighbours at charge +3, in a trap that the film has anyway or that the defect made.", "At 1 of the 6 sites the spin changes on the atoms beside the C, and hardly on the C itself.", "At 1 of the 6 sites a carrier lies mainly on the film's atoms beyond the defect's first neighbours at charge +3 and +2, in a trap that the film has anyway or that the defect made.", "At 1 of the 6 sites a carrier lies mainly on the film's atoms beyond the defect's first neighbours at charge +2, in a trap that the film has anyway or that the defect made."]}, {"charges": "+2/+1", "above_valence_edge_in_hse06_ev": null, "below_conduction_edge_in_hse06_ev": null, "above_valence_edge_by_site_in_hse06_ev": [3.34, 3.55, 3.71, null, 3.59, 3.49], "above_valence_edge_where_all_carriers_are_on_or_beside_the_defect_in_hse06_ev": {"mean": 3.55, "standard_deviation": 0.19, "sites": 3}, "above_valence_edge_in_r2scan_ev": null, "notes_on_hse06": ["At 2 of the 6 sites the spin changes on the atoms beside the C, and hardly on the C itself.", "At 1 of the 6 sites a carrier lies mainly on the film's atoms beyond the defect's first neighbours at charge +1, in a trap that the film has anyway or that the defect made.", "At 1 of the 6 sites there is no value, as our model of point charges can't reliably place the carriers of charge +1.", "At 1 of the 6 sites a carrier lies mainly on the film's atoms beyond the defect's first neighbours at charge +2 and +1, in a trap that the film has anyway or that the defect made."]}, {"charges": "+1/0", "above_valence_edge_in_hse06_ev": null, "below_conduction_edge_in_hse06_ev": null, "above_valence_edge_by_site_in_hse06_ev": [3.91, 3.64, 3.54, null, 3.28, 3.46], "above_valence_edge_where_all_carriers_are_on_or_beside_the_defect_in_hse06_ev": {"mean": 3.58, "standard_deviation": 0.32, "sites": 3}, "above_valence_edge_in_r2scan_ev": null, "notes_on_hse06": ["At 2 of the 6 sites the spin changes on the atoms beside the C, and hardly on the C itself.", "At 2 of the 6 sites a carrier lies mainly on the film's atoms beyond the defect's first neighbours at charge +1 and 0, in a trap that the film has anyway or that the defect made.", "At 1 of the 6 sites neither charge is the lowest anywhere in the gap.", "At 1 of the 6 sites there is no value, as our model of point charges can't reliably place the carriers of charge +1."]}, {"charges": "0/−1", "above_valence_edge_in_hse06_ev": null, "below_conduction_edge_in_hse06_ev": null, "above_valence_edge_by_site_in_hse06_ev": [3.19, 3.76, 3.41, null, 3.77, 3.54], "above_valence_edge_where_all_carriers_are_on_or_beside_the_defect_in_hse06_ev": {"mean": 3.59, "standard_deviation": 0.25, "sites": 2}, "above_valence_edge_in_r2scan_ev": {"mean": 2.9, "standard_deviation": 0.16, "sites": 6}, "notes_on_hse06": ["At 2 of the 6 sites a carrier lies mainly on the film's atoms beyond the defect's first neighbours at charge 0 and −1, in a trap that the film has anyway or that the defect made.", "At 1 of the 6 sites a carrier lies mainly on the film's atoms beyond the defect's first neighbours at charge −1, in a trap that the film has anyway or that the defect made.", "At 1 of the 6 sites there is no value, as our model of point charges can't reliably place the carriers of charge −1.", "At 1 of the 6 sites the spin changes on the atoms beside the C, and hardly on the C itself."]}, {"charges": "−1/−2", "above_valence_edge_in_hse06_ev": null, "below_conduction_edge_in_hse06_ev": null, "above_valence_edge_by_site_in_hse06_ev": [3.67, 3.77, 3.56, null, 3.79, 3.7], "above_valence_edge_where_all_carriers_are_on_or_beside_the_defect_in_hse06_ev": {"mean": 3.67, "standard_deviation": 0.16, "sites": 2}, "above_valence_edge_in_r2scan_ev": {"mean": 2.97, "standard_deviation": 0.25, "sites": 6}, "notes_on_hse06": ["At 3 of the 6 sites a carrier lies mainly on the film's atoms beyond the defect's first neighbours at charge −1 and −2, in a trap that the film has anyway or that the defect made.", "At 1 of the 6 sites there is no value, as our model of point charges can't reliably place the carriers of charge −1 and −2.", "At 1 of the 6 sites the spin changes on the atoms beside the C, and hardly on the C itself."]}, {"charges": "−2/−3", "above_valence_edge_in_hse06_ev": null, "below_conduction_edge_in_hse06_ev": null, "above_valence_edge_by_site_in_hse06_ev": [3.87, null, 3.84, null, 3.75, 3.86], "above_valence_edge_in_r2scan_ev": null, "notes_on_hse06": ["At 2 of the 6 sites a carrier lies mainly on the film's atoms beyond the defect's first neighbours at charge −2 and −3, in a trap that the film has anyway or that the defect made.", "At 2 of the 6 sites a carrier lies mainly on the film's atoms beyond the defect's first neighbours at charge −3, in a trap that the film has anyway or that the defect made.", "At 1 of the 6 sites there is no value, as our model of point charges can't reliably place the carriers of charge −3.", "At 1 of the 6 sites there is no value, as our model of point charges can't reliably place the carriers of charge −2 and −3."]}, {"charges": "−3/−4", "above_valence_edge_in_hse06_ev": null, "below_conduction_edge_in_hse06_ev": null, "above_valence_edge_by_site_in_hse06_ev": [null, null, 4.16, null, 3.94, null], "above_valence_edge_in_r2scan_ev": null, "notes_on_hse06": ["At 2 of the 6 sites there is no value, as our model of point charges can't reliably place the carriers of charge −4.", "At 2 of the 6 sites there is no value, as our model of point charges can't reliably place the carriers of charge −3 and −4.", "At 1 of the 6 sites a carrier lies mainly on the film's atoms beyond the defect's first neighbours at charge −3, in a trap that the film has anyway or that the defect made.", "At 1 of the 6 sites a carrier lies mainly on the film's atoms beyond the defect's first neighbours at charge −3 and −4, in a trap that the film has anyway or that the defect made."]}, {"charges": "+4/+2", "above_valence_edge_in_hse06_ev": {"mean": 3.15, "standard_deviation": 0.2, "sites": 6}, "below_conduction_edge_in_hse06_ev": {"mean": 1.09, "standard_deviation": 0.21, "sites": 6}, "above_valence_edge_by_site_in_hse06_ev": [3.02, 3.2, 2.86, 3.37, 3.35, 3.12], "above_valence_edge_where_all_carriers_are_on_or_beside_the_defect_in_hse06_ev": {"mean": 3.11, "standard_deviation": 0.21, "sites": 4}, "above_valence_edge_in_r2scan_ev": {"mean": 2.42, "standard_deviation": 0.37, "sites": 6}, "notes_on_hse06": ["At 2 of the 6 sites a carrier lies mainly on the film's atoms beyond the defect's first neighbours at charge +2, in a trap that the film has anyway or that the defect made."]}, {"charges": "+2/0", "above_valence_edge_in_hse06_ev": {"mean": 3.57, "standard_deviation": 0.09, "sites": 6}, "below_conduction_edge_in_hse06_ev": {"mean": 0.67, "standard_deviation": 0.07, "sites": 6}, "above_valence_edge_by_site_in_hse06_ev": [3.63, 3.59, 3.62, 3.65, 3.44, 3.47], "above_valence_edge_where_all_carriers_are_on_or_beside_the_defect_in_hse06_ev": {"mean": 3.56, "standard_deviation": 0.11, "sites": 3}, "above_valence_edge_in_r2scan_ev": {"mean": 2.78, "standard_deviation": 0.1, "sites": 6}, "notes_on_hse06": ["At 2 of the 6 sites a carrier lies mainly on the film's atoms beyond the defect's first neighbours at charge +2 and 0, in a trap that the film has anyway or that the defect made.", "At 1 of the 6 sites a carrier lies mainly on the film's atoms beyond the defect's first neighbours at charge 0, in a trap that the film has anyway or that the defect made."]}, {"charges": "+1/−1", "above_valence_edge_in_hse06_ev": null, "below_conduction_edge_in_hse06_ev": null, "above_valence_edge_by_site_in_hse06_ev": [3.55, 3.7, 3.48, null, 3.53, 3.5], "above_valence_edge_where_all_carriers_are_on_or_beside_the_defect_in_hse06_ev": {"mean": 3.5, "standard_deviation": 0.04, "sites": 2}, "above_valence_edge_in_r2scan_ev": null, "notes_on_hse06": ["At 2 of the 6 sites a carrier lies mainly on the film's atoms beyond the defect's first neighbours at charge +1 and −1, in a trap that the film has anyway or that the defect made.", "At 1 of the 6 sites a carrier lies mainly on the film's atoms beyond the defect's first neighbours at charge −1, in a trap that the film has anyway or that the defect made.", "At 1 of the 6 sites there is no value, as our model of point charges can't reliably place the carriers of charge +1 and −1."]}, {"charges": "0/−2", "above_valence_edge_in_hse06_ev": null, "below_conduction_edge_in_hse06_ev": null, "above_valence_edge_by_site_in_hse06_ev": [3.43, 3.76, 3.49, null, 3.78, 3.62], "above_valence_edge_where_all_carriers_are_on_or_beside_the_defect_in_hse06_ev": {"mean": 3.63, "standard_deviation": 0.21, "sites": 2}, "above_valence_edge_in_r2scan_ev": {"mean": 2.94, "standard_deviation": 0.16, "sites": 6}, "notes_on_hse06": ["At 2 of the 6 sites a carrier lies mainly on the film's atoms beyond the defect's first neighbours at charge 0 and −2, in a trap that the film has anyway or that the defect made.", "At 1 of the 6 sites a carrier lies mainly on the film's atoms beyond the defect's first neighbours at charge −2, in a trap that the film has anyway or that the defect made.", "At 1 of the 6 sites there is no value, as our model of point charges can't reliably place the carriers of charge −2."]}, {"charges": "−1/−3", "above_valence_edge_in_hse06_ev": null, "below_conduction_edge_in_hse06_ev": null, "above_valence_edge_by_site_in_hse06_ev": [3.77, null, 3.7, null, 3.77, 3.78], "above_valence_edge_in_r2scan_ev": null, "notes_on_hse06": ["At 2 of the 6 sites a carrier lies mainly on the film's atoms beyond the defect's first neighbours at charge −1 and −3, in a trap that the film has anyway or that the defect made.", "At 2 of the 6 sites a carrier lies mainly on the film's atoms beyond the defect's first neighbours at charge −3, in a trap that the film has anyway or that the defect made.", "At 1 of the 6 sites there is no value, as our model of point charges can't reliably place the carriers of charge −3.", "At 1 of the 6 sites there is no value, as our model of point charges can't reliably place the carriers of charge −1 and −3."]}, {"charges": "−2/−4", "above_valence_edge_in_hse06_ev": null, "below_conduction_edge_in_hse06_ev": null, "above_valence_edge_by_site_in_hse06_ev": [null, null, 4.0, null, 3.85, null], "above_valence_edge_where_all_carriers_are_on_or_beside_the_defect_in_hse06_ev": {"mean": 4.0, "sites": 1}, "above_valence_edge_in_r2scan_ev": null, "notes_on_hse06": ["At 3 of the 6 sites there is no value, as our model of point charges can't reliably place the carriers of charge −4.", "At 1 of the 6 sites there is no value, as our model of point charges can't reliably place the carriers of charge −2 and −4.", "At 1 of the 6 sites a carrier lies mainly on the film's atoms beyond the defect's first neighbours at charge −4, in a trap that the film has anyway or that the defect made."]}, {"charges": "+2/−1", "above_valence_edge_in_hse06_ev": null, "below_conduction_edge_in_hse06_ev": null, "above_valence_edge_by_site_in_hse06_ev": [3.48, 3.65, 3.55, null, 3.55, 3.49], "above_valence_edge_where_all_carriers_are_on_or_beside_the_defect_in_hse06_ev": {"mean": 3.55, "standard_deviation": 0.0, "sites": 2}, "above_valence_edge_in_r2scan_ev": {"mean": 2.82, "standard_deviation": 0.08, "sites": 6}, "notes_on_hse06": ["At 2 of the 6 sites a carrier lies mainly on the film's atoms beyond the defect's first neighbours at charge −1, in a trap that the film has anyway or that the defect made.", "At 1 of the 6 sites there is no value, as our model of point charges can't reliably place the carriers of charge −1.", "At 1 of the 6 sites a carrier lies mainly on the film's atoms beyond the defect's first neighbours at charge +2 and −1, in a trap that the film has anyway or that the defect made."]}], "vertical_levels": [{"from_charge": "+3", "to_charge": "+4", "above_valence_edge_in_hse06_ev": {"mean": 1.52, "standard_deviation": 0.93, "sites": 3}, "below_conduction_edge_in_hse06_ev": {"mean": 2.72, "standard_deviation": 0.95, "sites": 3}, "above_valence_edge_by_site_in_hse06_ev": [2.17, null, 0.45, null, null, 1.94], "notes_on_hse06": ["At 3 of the 6 sites there is no value, as a carrier lay away from the defect, the orbital nearest the gap wasn't the defect's, the changed state wasn't found on it, or a calculation failed. Any mean leaves such sites out."]}, {"from_charge": "+3", "to_charge": "+2", "above_valence_edge_in_hse06_ev": {"mean": 3.84, "sites": 1}, "below_conduction_edge_in_hse06_ev": {"mean": 0.43, "sites": 1}, "above_valence_edge_by_site_in_hse06_ev": [null, null, 3.84, null, null, null], "notes_on_hse06": ["At 5 of the 6 sites there is no value, as a carrier lay away from the defect, the orbital nearest the gap wasn't the defect's, the changed state wasn't found on it, or a calculation failed. Any mean leaves such sites out."]}, {"from_charge": "+2", "to_charge": "+3", "above_valence_edge_in_hse06_ev": {"mean": 0.02, "standard_deviation": 0.31, "sites": 4}, "below_conduction_edge_in_hse06_ev": {"mean": 4.24, "standard_deviation": 0.3, "sites": 4}, "above_valence_edge_by_site_in_hse06_ev": [-0.22, 0.25, 0.33, null, -0.28, null], "notes_on_hse06": ["At 2 of the 6 sites it lies within the valence band.", "At 2 of the 6 sites there is no value, as a carrier lay away from the defect, the orbital nearest the gap wasn't the defect's, the changed state wasn't found on it, or a calculation failed. Any mean leaves such sites out."]}, {"from_charge": "+1", "to_charge": "+2", "above_valence_edge_in_hse06_ev": {"mean": 2.51, "standard_deviation": 0.08, "sites": 3}, "below_conduction_edge_in_hse06_ev": {"mean": 1.74, "standard_deviation": 0.1, "sites": 3}, "above_valence_edge_by_site_in_hse06_ev": [2.42, null, 2.55, null, 2.56, null], "notes_on_hse06": ["At 3 of the 6 sites there is no value, as a carrier lay away from the defect, the orbital nearest the gap wasn't the defect's, the changed state wasn't found on it, a calculation failed, or a relaxed state is in doubt. Any mean leaves such sites out."]}, {"from_charge": "0", "to_charge": "+1", "above_valence_edge_in_hse06_ev": {"mean": 1.83, "standard_deviation": 0.34, "sites": 3}, "below_conduction_edge_in_hse06_ev": {"mean": 2.42, "standard_deviation": 0.35, "sites": 3}, "above_valence_edge_by_site_in_hse06_ev": [2.03, null, 1.44, null, 2.02, null], "notes_on_hse06": ["At 3 of the 6 sites there is no value, as a carrier lay away from the defect, the orbital nearest the gap wasn't the defect's, the changed state wasn't found on it, a calculation failed, or a relaxed state is in doubt. Any mean leaves such sites out."]}, {"from_charge": "−1", "to_charge": "0", "above_valence_edge_in_hse06_ev": {"mean": 2.41, "standard_deviation": 0.4, "sites": 2}, "below_conduction_edge_in_hse06_ev": {"mean": 1.83, "standard_deviation": 0.43, "sites": 2}, "above_valence_edge_by_site_in_hse06_ev": [null, null, 2.13, null, 2.69, null], "notes_on_hse06": ["At 4 of the 6 sites there is no value, as a carrier lay away from the defect, the orbital nearest the gap wasn't the defect's, the changed state wasn't found on it, a calculation failed, or a relaxed state is in doubt. Any mean leaves such sites out."]}, {"from_charge": "−1", "to_charge": "−2", "above_valence_edge_in_hse06_ev": {"mean": 4.37, "sites": 1}, "below_conduction_edge_in_hse06_ev": {"mean": -0.1, "sites": 1}, "above_valence_edge_by_site_in_hse06_ev": [null, null, 4.37, null, null, null], "notes_on_hse06": ["At 5 of the 6 sites there is no value, as a carrier lay away from the defect, the orbital nearest the gap wasn't the defect's, the changed state wasn't found on it, a calculation failed, or a relaxed state is in doubt. Any mean leaves such sites out.", "At 1 of the 6 sites it lies within the conduction band."]}, {"from_charge": "−2", "to_charge": "−1", "above_valence_edge_in_hse06_ev": {"mean": 2.41, "standard_deviation": 0.35, "sites": 2}, "below_conduction_edge_in_hse06_ev": {"mean": 1.83, "standard_deviation": 0.32, "sites": 2}, "above_valence_edge_by_site_in_hse06_ev": [null, null, 2.66, null, 2.17, null], "notes_on_hse06": ["At 4 of the 6 sites there is no value, as a carrier lay away from the defect, the orbital nearest the gap wasn't the defect's, the changed state wasn't found on it, a calculation failed, or a relaxed state is in doubt. Any mean leaves such sites out."]}, {"from_charge": "−4", "to_charge": "−3", "above_valence_edge_in_hse06_ev": {"mean": 2.14, "sites": 1}, "below_conduction_edge_in_hse06_ev": {"mean": 2.13, "sites": 1}, "above_valence_edge_by_site_in_hse06_ev": [null, null, 2.14, null, null, null], "notes_on_hse06": ["At 5 of the 6 sites there is no value, as a carrier lay away from the defect, the orbital nearest the gap wasn't the defect's, the changed state wasn't found on it, a calculation failed, or a relaxed state is in doubt. Any mean leaves such sites out."]}], "u_by_charge_in_hse06_ev": {"+3": {"mean": -1.66, "sites": 1}, "+1": {"mean": -0.31, "sites": 1}, "−1": {"mean": 0.15, "sites": 1}}, "states_in_hse06": [{"charge": "+4", "sites_where_it_is_the_lowest_of_the_charges_tried_somewhere_in_the_gap": 2, "sites_where_the_lowest_charge_is_unknown_as_one_has_no_energy": 4, "sites_by_unpaired_electrons": {"0": 6}, "bonds_of_the_added_C": {"O": {"mean_number": 3.0, "mean_length_angstrom": 1.28}}, "formation_energy_in_r2scan_ev": {"mean": -7.04, "standard_deviation": 0.96, "sites": 6}}, {"charge": "+3", "sites_by_where_its_carriers_lie": {"on or beside the defect": 3, "some trapped elsewhere in the film": 3}, "sites_where_it_is_the_lowest_of_the_charges_tried_somewhere_in_the_gap": 0, "sites_where_the_lowest_charge_is_unknown_as_one_has_no_energy": 4, "sites_by_unpaired_electrons": {"1": 6}, "sites_by_element_with_most_spin": {"Ti": 5, "C": 1}, "the_guests_spin_and_bonds_are_of": "the 3 of these sites with no carrier elsewhere", "spin_on_the_added_C_where_the_state_has_unpaired_electrons": {"mean": 0.19, "standard_deviation": 0.31, "sites": 3}, "bonds_of_the_added_C": {"O": {"mean_number": 2.7, "mean_length_angstrom": 1.26}, "Ti": {"mean_number": 0.3, "mean_length_angstrom": 2.61}}, "formation_energy_in_r2scan_ev": {"mean": -4.29, "standard_deviation": 0.89, "sites": 6}}, {"charge": "+2", "sites_by_where_its_carriers_lie": {"on or beside the defect": 4, "some trapped elsewhere in the film": 2}, "sites_where_it_is_the_lowest_of_the_charges_tried_somewhere_in_the_gap": 2, "sites_where_the_lowest_charge_is_unknown_as_one_has_no_energy": 4, "sites_by_unpaired_electrons": {"0": 4, "2": 2}, "sites_by_element_with_most_spin": {"Ti": 2}, "the_guests_spin_and_bonds_are_of": "the 4 of these sites with no carrier elsewhere", "bonds_of_the_added_C": {"O": {"mean_number": 2.0, "mean_length_angstrom": 1.27}, "Ti": {"mean_number": 1.2, "mean_length_angstrom": 2.29}}, "formation_energy_in_r2scan_ev": {"mean": -2.21, "standard_deviation": 0.55, "sites": 6}}, {"charge": "+1", "sites_by_where_its_carriers_lie": {"on or beside the defect": 3, "some trapped elsewhere in the film": 3}, "sites_where_it_is_the_lowest_of_the_charges_tried_somewhere_in_the_gap": 0, "sites_where_the_lowest_charge_is_unknown_as_one_has_no_energy": 4, "sites_by_unpaired_electrons": {"1": 6}, "sites_by_element_with_most_spin": {"Ti": 5, "C": 1}, "the_guests_spin_and_bonds_are_of": "the 3 of these sites with no carrier elsewhere", "spin_on_the_added_C_where_the_state_has_unpaired_electrons": {"mean": 0.17, "standard_deviation": 0.2, "sites": 3}, "bonds_of_the_added_C": {"O": {"mean_number": 2.0, "mean_length_angstrom": 1.3}, "Ti": {"mean_number": 1.3, "mean_length_angstrom": 2.31}}, "formation_energy_in_r2scan_ev": null}, {"charge": "0", "sites_by_where_its_carriers_lie": {"on or beside the defect": 3, "some trapped elsewhere in the film": 3}, "sites_where_it_is_the_lowest_of_the_charges_tried_somewhere_in_the_gap": 1, "sites_where_the_lowest_charge_is_unknown_as_one_has_no_energy": 4, "sites_by_unpaired_electrons": {"0": 3, "2": 3}, "sites_by_element_with_most_spin": {"Ti": 3}, "the_guests_spin_and_bonds_are_of": "the 3 of these sites with no carrier elsewhere", "bonds_of_the_added_C": {"Ti": {"mean_number": 2.0, "mean_length_angstrom": 2.12}, "O": {"mean_number": 1.3, "mean_length_angstrom": 1.3}}, "formation_energy_in_r2scan_ev": {"mean": 3.35, "standard_deviation": 0.48, "sites": 6}}, {"charge": "−1", "sites_by_where_its_carriers_lie": {"some trapped elsewhere in the film": 4, "on or beside the defect": 2}, "sites_where_it_is_the_lowest_of_the_charges_tried_somewhere_in_the_gap": 2, "sites_where_the_lowest_charge_is_unknown_as_one_has_no_energy": 4, "sites_by_unpaired_electrons": {"1": 4, "3": 2}, "sites_by_element_with_most_spin": {"Ti": 6}, "the_guests_spin_and_bonds_are_of": "the 2 of these sites with no carrier elsewhere", "spin_on_the_added_C_where_the_state_has_unpaired_electrons": {"mean": 0.22, "standard_deviation": 0.12, "sites": 2}, "bonds_of_the_added_C": {"Ti": {"mean_number": 2.0, "mean_length_angstrom": 2.05}, "O": {"mean_number": 1.0, "mean_length_angstrom": 1.25}}, "formation_energy_in_r2scan_ev": {"mean": 6.25, "standard_deviation": 0.43, "sites": 6}}, {"charge": "−2", "sites_by_where_its_carriers_lie": {"some trapped elsewhere in the film": 4, "on or beside the defect": 2}, "sites_where_it_is_the_lowest_of_the_charges_tried_somewhere_in_the_gap": 1, "sites_where_the_lowest_charge_is_unknown_as_one_has_no_energy": 4, "sites_by_unpaired_electrons": {"2": 4, "0": 2}, "sites_by_element_with_most_spin": {"Ti": 4}, "the_guests_spin_and_bonds_are_of": "the 2 of these sites with no carrier elsewhere", "bonds_of_the_added_C": {"Ti": {"mean_number": 3.0, "mean_length_angstrom": 2.02}, "O": {"mean_number": 1.0, "mean_length_angstrom": 1.34}}, "formation_energy_in_r2scan_ev": {"mean": 9.22, "standard_deviation": 0.37, "sites": 6}}, {"charge": "−3", "sites_by_where_its_carriers_lie": {"some trapped elsewhere in the film": 6}, "sites_where_it_is_the_lowest_of_the_charges_tried_somewhere_in_the_gap": 2, "sites_where_the_lowest_charge_is_unknown_as_one_has_no_energy": 4, "sites_by_unpaired_electrons": {"1": 6}, "sites_by_element_with_most_spin": {"Ti": 6}, "spin_on_the_added_C_where_the_state_has_unpaired_electrons": {"mean": 0.04, "standard_deviation": 0.07, "sites": 6}, "bonds_of_the_added_C": {"O": {"mean_number": 1.8, "mean_length_angstrom": 1.27}, "Ti": {"mean_number": 1.3, "mean_length_angstrom": 2.04}}, "formation_energy_in_r2scan_ev": null}, {"charge": "−4", "sites_by_where_its_carriers_lie": {"some trapped elsewhere in the film": 5, "on or beside the defect": 1}, "sites_where_it_is_the_lowest_of_the_charges_tried_somewhere_in_the_gap": 2, "sites_where_the_lowest_charge_is_unknown_as_one_has_no_energy": 4, "sites_by_unpaired_electrons": {"2": 5, "0": 1}, "sites_by_element_with_most_spin": {"Ti": 5}, "the_guests_spin_and_bonds_are_of": "the 1 of these sites with no carrier elsewhere", "bonds_of_the_added_C": {"Ti": {"mean_number": 3.0, "mean_length_angstrom": 1.92}}, "formation_energy_in_r2scan_ev": null}], "film": {"cells": 6, "atoms_in_a_cell": {"O": 72, "Ti": 36}, "atoms_of_all_its_cells_by_number_of_bonds_in_r2scan": {"O": {"2": 92, "3": 292, "4": 48}, "Ti": {"4": 3, "5": 57, "6": 137, "7": 19}}, "density_in_r2scan_rvv10_g_per_cm3": 3.85, "static_dielectric_constant_in_r2scan": 33.0, "electronic_dielectric_constant_in_r2scan": 5.6, "gap_in_hse06_ev": 4.24, "gap_in_r2scan_ev": 2.98, "cells_found_to_trap_one_hole_stably_with_nothing_added_in_hse06": "6 of 6", "level_of_that_hole_above_valence_edge_in_hse06_ev": {"mean": 1.12, "standard_deviation": 0.08, "sites": 6}, "cells_found_to_trap_one_electron_stably_with_nothing_added_in_hse06": "6 of 6", "level_of_that_electron_above_valence_edge_in_hse06_ev": {"mean": 3.54, "standard_deviation": 0.08, "sites": 6}}, "run_times": ["a batch of r²SCAN relaxations in our DFT code, 384 runs (108 to 109 atoms): 12 to 1,901 s each on 16 vCPUs (AMD EPYC, Intel Xeon).", "a batch of HSE06 relaxations in our DFT code, 98 runs (108 to 109 atoms): 41 to 3,405 s each on 16 vCPUs (AMD EPYC, Intel Xeon).", "a batch of HSE06 single points in our DFT code, 6 runs (109 atoms): 83 to 612 s each on 16 vCPUs (AMD EPYC).", "a further HSE06 relaxation in our DFT code, 45 runs (109 atoms): 181 to 3,996 s each on 8 vCPUs (Intel Xeon).", "a further r²SCAN relaxation in our DFT code, 123 runs (109 atoms): 63 to 839 s each on 4 vCPUs (Intel Xeon).", "a further r²SCAN relaxation in our DFT code, 15 runs (109 atoms): 47 to 253 s each on 8 vCPUs (Intel Xeon).", "a further r²SCAN relaxation in our DFT code, 2 runs (109 atoms): 342 to 681 s each on 5 vCPUs (Intel Xeon).", "a further r²SCAN relaxation in our DFT code (109 atoms): 382 s on 6 vCPUs (Intel Xeon).", "a further HSE06 single point in our DFT code, 2 runs (109 atoms): 306 to 409 s each on 8 vCPUs (Intel Xeon).", "a further HSE06 relaxation in our DFT code, 6 runs (109 atoms): 116 to 384 s each on 16 vCPUs (Intel Xeon).", "a further r²SCAN relaxation in our DFT code, 3 runs (109 atoms): 14 to 158 s each on 16 vCPUs (Intel Xeon)."]}